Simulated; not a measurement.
{"formula": "ThCoGa4", "space_group": "Cmcm", "property": "optical response and colour of a metal", "method": {"name": "r²SCAN", "program": "dft", "known_error": "In our tests on 21 metals, its reflectance near 633 nm missed the measured one by 4 percentage points in the median, but by 19 to 28 in copper, TiN and AuAl₂, and in an earlier test by 38 in VN."}, "notes": ["The spectrum is that of independent particles, without local fields or spin–orbit coupling. The free electrons' damping isn't calculated, but taken as 0.1 eV. The transitions between bands are smeared by 0.1 eV, and their lifetimes, which would smooth peaks and dips, are left out.", "A reflectance is a flat surface's at normal incidence, and the colour is that of its mirror reflection in daylight. They and ε are means over polarisations. The film is free-standing and has that mean ε, and the sunlight is AM1.5G. The sphere is far smaller than the wavelength, and a value for a range is a mean over photon energy.", "The lowest plasmon is taken as the first energy at which ε₁ rises through zero with an ε₂ under 2, or under 5 if that zero is sharp. The strongest peak of energy loss can lie far higher. Over 8 eV ε₁ often grazes zero, so the plasmon can be many eV wide, and another zero could have counted. Its energy hasn't been tested against measurement.", "The remaining notes are on the crystal's structure and ground state.", "r²SCAN puts the magnetic metals Cr, Fe and Co too low in energy beside many of their compounds, so one that has been made can seem unstable, most of all where that element is among its competing phases."], "values": {"unscreened_plasma_energy_of_free_electrons_eV": 4.01, "least_unscreened_plasma_energy_over_polarisations_eV": 2.93, "polarisation_of_plasmon_and_onset": "along a", "lowest_plasmon_eV": 14.8, "interband_onset_eV": null, "reflectance_percent": {"450 nm": 57, "550 nm": 59, "633 nm": 59, "650 nm": 59}, "permittivity_at_633_nm": {"ε1": -0.33, "ε2": 29}, "interband_ε2": {"0.5 eV": 63, "0.75 eV": 46, "1 eV": 44, "1.25 eV": 40, "1.5 eV": 31, "2 eV": 29, "3 eV": 18, "5 eV": 9.2}, "plasmonic_quality_−ε1/ε2_at_633_nm": 0.01, "colour_CIELAB": {"L*": 81, "a*": -1, "b*": 2, "C*": 2}, "sunlight_absorbed_by_an_opaque_piece_percent": 38, "daylight_through_a_10_nm_film_percent": 17, "width_of_hyperbolic_range_eV": 0.0, "absorption_of_a_small_sphere_in_water_um2_per_um3": {"400 to 700 nm": 12, "700 to 1350 nm": 4.2}, "mean_interband_ε2_from_800_to_2500_nm": 43}, "structure": {"cell": {"a": 4.137, "b": 15.596, "c": 6.562}, "sites": [["Th", "4c", 0, 0.3846, 0.25], ["Co", "4c", 0, 0.7266, 0.25], ["Ga", "4a", 0, 0, 0], ["Ga", "4c", 0, 0.5782, 0.25], ["Ga", "8f", 0, 0.1911, 0.0564]], "relaxed_in": "r²SCAN", "starting_structure": "a calculated one from the Materials Project"}, "ground_state": {"method": "r²SCAN", "program": "dft", "energy_above_hull_meV_per_atom": 9, "magnetic_order": "none"}, "notes_on_the_results": {"notes": ["The free electrons' plasma energy is 4.01 eV (4.5 along a, 2.9 along b and 4.4 along c). The plasmon is given for light polarised along a, where the crystal conducts best. That polarisation's ε₁ first rises through zero at 1.96 eV, but with an ε₂ of 22 that is too damped to count as a plasmon. The lowest zero that is sharp, or has little loss, is the plasmon at 14.80 eV.", "For light polarised along a, the ε₂ of the transitions between bands is already over 1 at 0.3 eV, the lowest energy that is looked at, so no onset is given. A clear window, in which it stays under 1 just above the plasmon, is looked for only where the plasmon lies under 5 eV.", "At 633 nm, by axis, ε is −0.02 + 22i along a, −0.66 + 45i along b and −0.31 + 21i along c. Depending on the polarisation, it reflects 55% along a, 66% along b and 55% along c, a contrast of 11 points.", "The absorption of a small sphere of it in water has no strong, clear peak between 0.5 and 5 eV, but rises to 58 μm² per μm³ by 5 eV. The sphere's plasmon needs ε₁ near −3.5 and a small ε₂.", "From 0.41 eV to 1.95 eV, ε₁ is negative for one polarisation and positive for another, and that is the widest of several such stretches. But to count as hyperbolic it has to be larger in size than ε₂ in both, and no such range is 0.05 eV wide. Within that stretch it comes nearest at 0.80 eV, where ε is −28 + 51i along a, 25 + 48i along b and −1.1 + 45i along c."]}, "run_times": {"this_property": ["r²SCAN single point with independent-particle optics (12 atoms, 360 k-points, 97 empty bands): 68 min on 4 vCPUs (AMD EPYC)."]}}